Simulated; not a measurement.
{"formula": "C8H12Cl3N5Os", "space_group": "C2/c", "property": "orbital make-up of the electronic states", "method": {"name": "r²SCAN+rVV10, with Löwdin's projections of the states", "program": "our DFT code", "known_error": "In our tests on 61 crystals, our DFT code and VASP agreed within 0.05 eV on a centre and 1 point on a share nine times in ten, but another choice of orbitals often changes a share by 10 to 60% of itself, and typically moves a centre by 0.1 eV, or by 0.3 for an early metal's d and 0.7 for a metal's p."}, "notes": ["Our DFT code projects the states on free atoms' orbitals, made orthogonal by Löwdin's method, and our own script averages over energy, so counts and shares are approximate.", "A shell's centre is the mean energy of the middle 80% of its filled states, over all its element's atoms, and its marks are the means around their 10% and 90% points. Its count includes its share of the bonds, so a formally empty shell has one too.", "Energies are from the valence-band top, and states are counted down to −12 eV. A shell may have gaps between its marks, so its centre is a mean and needn't be a level. Weight in a distant band can pull a mark far out, and the centre too.", "The shares of the highest filled and the lowest empty state are means over any states that are degenerate with them. Those within 0.3 eV can differ, since a flatter band nearby can outweigh that state.", "The rest of the states lies in shells that aren't named, such as most elements' outer s, or in no orbital, as between the atoms. Most metals' empty p shells aren't projected on, so their neighbours' counts and shares take in part of that weight.", "These states are calculated without spin–orbit coupling, which would split Os 5d.", "The remaining notes are on the crystal's structure and ground state.", "In a crystal of molecules, the gap in r²SCAN+rVV10 was typically 35 to 45% narrower than by G₀W₀ in our tests."], "caution": "Some of these results are doubtful; see the notes after them.", "structure": {"cell": {"a": 9.885, "b": 15.028, "c": 8.66, "beta": 96.46}, "sites": [["Os", "4e", 0, 0.1751, 0.25], ["C", "8f", 0.1146, 0.3451, 0.9228], ["C", "8f", 0.1556, 0.4617, 0.1472], ["C", "8f", 0.1936, 0.4021, 0.0227], ["C", "8f", 0.2021, 0.3095, 0.8241], ["N", "4e", 0, 0.2838, 0.25], ["N", "8f", 0.1721, 0.1581, 0.1381], ["N", "8f", 0.1792, 0.1029, 0.0165], ["H", "8f", 0.0077, 0.3317, 0.9239], ["H", "8f", 0.0452, 0.4659, 0.1397], ["H", "8f", 0.0952, 0.0699, 0.9662], ["H", "8f", 0.1833, 0.2632, 0.7287], ["H", "8f", 0.1943, 0.4368, 0.2624], ["H", "8f", 0.198, 0.4719, 0.6353], ["Cl", "4e", 0, 0.0026, 0.25], ["Cl", "8f", 0.1348, 0.154, 0.4896]], "relaxed_in": "r²SCAN+rVV10", "starting_structure": "a measured one from the Crystallography Open Database"}, "values": {"filled_shells": {"Os 5d": {"electrons_per_atom": 5.6, "centre_eV": -4.02, "lower_mark_eV": -6.2, "upper_mark_eV": -0.2}, "C 2p": {"electrons_per_atom": 2.8, "centre_eV": -4.76, "lower_mark_eV": -8.8, "upper_mark_eV": -1.1}, "N 2p": {"electrons_per_atom": 3.4, "centre_eV": -5.46, "lower_mark_eV": -10.3, "upper_mark_eV": -1.2}, "H 1s": {"electrons_per_atom": 0.6, "centre_eV": -5.87, "lower_mark_eV": -10.2, "upper_mark_eV": -3.5}, "Cl 3p": {"electrons_per_atom": 5.5, "centre_eV": -1.96, "lower_mark_eV": -4.3, "upper_mark_eV": -0.7}}, "shares_within_0.3_eV_of_the_valence_band_top_percent": {"Os 5d": 46, "Cl 3p": 35, "C 2p": 12, "N 2p": 5, "H 1s": 1, "the rest": 1}, "shares_within_0.3_eV_of_the_conduction_band_bottom_percent": {"N 2p": 47, "Os 5d": 40, "Cl 3p": 5, "C 2p": 4, "H 1s": 1, "the rest": 3}, "shares_of_the_highest_filled_state_percent": {"Os 5d": 43, "Cl 3p": 33, "C 2p": 15, "N 2p": 7, "H 1s": 1, "the rest": 1}, "shares_of_the_lowest_empty_state_percent": {"N 2p": 49, "Os 5d": 37, "C 2p": 8, "Cl 3p": 2, "H 1s": 1, "the rest": 3}}, "ground_state": {"method": "r²SCAN+rVV10", "program": "our DFT code", "energy_above_hull_meV_per_atom": 285, "magnetic_order": "none"}, "notes_on_the_results": {"notes": ["What a shell has below the lowest energy that is counted, as in the 2s bands of N, O and F, is left out, so its count can be short. That limit may run through a band here, so the marks and centres of N 2p and H 1s may depend on it.", "The remaining notes are on the crystal's structure and ground state.", "Its volume ends 6% smaller than in the measured structure from which it began. The calculation leaves out thermal and zero-point expansion."]}, "run_times": {"this_property": ["Our DFT code, r²SCAN+rVV10 single point with density of states (58 atoms, 3×3×3 k-mesh, 7×7×7 k-mesh for the density of states): 78 s on 16 vCPUs (AMD EPYC)."]}}